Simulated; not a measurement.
{"material": "amorphous SiO₂/largely crystalline HfO₂ with an oxide layer of 50% Ba and 50% P", "family": "dipole layers between amorphous silica and largely crystalline hafnia", "design": {"dopant": "P", "codopant": "Ba", "share": 50}, "added_cations_1e14_per_cm2": {"Ba": 3.63, "P": 3.63}, "method": "Learned potentials made this structure. NEP89 quenched the two films, and PET-MAD relaxed them, and then, with every mass set to 25 u, melted the middle of the stack at 5000 K, held it at 3200 K for 4.5 ps, cooled it to 1400 K in 9 ps and then to 100 K, and relaxed it. r²SCAN at 500 eV (PAW, Γ point, dipole correction) then relaxed it for up to 12 steps, towards 0.12 eV/Å. Atoms tagged 0 stayed where the potentials put them, and those tagged 2 moved as one body. The undoped stacks' and crystalline oxides' values were calculated beforehand in the DFT code, with the same PAW files. A threshold shift is the vacuum step of a blank, which is the same stack with a layer of HfO₂, less this stack's. In trials with P alone, no chain of bonds joined the silica to the hafnia in 3 of 16 cells. The shift of such a cell is that of two separate faces with the oxide between them, and not of a bonded gate stack.", "check_against_measurements": "This method missed its check: for six elements, differences between mean shifts were 0.32 V off, where 0.25 was allowed and predicting no change gives 0.44. That supports a large change's direction, and not its size. The other quantities are unchecked. No measured shift was compared for Ba. No measured shift was compared for P.", "limits": "There is no silicon channel, gate metal or fixed charge, and the layer was put at the interface by hand. The potentials have no explicit long-range electrostatics. PET-MAD's energies favour large dipoles more than r²SCAN's do, so it probably exaggerates differences between layers. The slab's free faces can set its gap. The melt's height is fixed by an assumed volume for each oxide, which the added thickness mostly repeats.", "note": "This is one small glass. Its step scatters from glass to glass by 0.6 to 1.2 V, depending on the layer, so only the mean of many is a prediction. A state's shares are as the DFT code divides it among the atoms, and another division would give other shares.", "zero_of_the_shifts": "The blank only adds HfO₂ to HfO₂, which should shift nothing, yet its vacuum step lies 0.26 ± 0.05 V from that of the stack with no layer, for an unknown cause. So the zero of these shifts is unsure by about that much, and those from the blank were mostly more negative than the measured ones.", "threshold_shift_of_all_cells_V": {"mean": -0.84, "standard_error": 0.082, "cells": 128, "mean_from_the_stack_with_no_layer": -0.575}, "r2SCAN": {"vacuum_step_hafnia_less_silica_eV": -2.016, "slab_gap_eV": 3.255, "highest_filled_state_shares": {"Si": 0.05, "O": 0.94, "Hf": 0.0, "Ba": 0.01, "P": 0.0}, "lowest_empty_state_shares": {"Si": 0.0, "O": 0.39, "Hf": 0.61, "Ba": 0.0, "P": 0.0}, "threshold_shift_V": 0.15, "largest_force_left_eV_per_angstrom": 0.35, "dopants": {"Ba": {"effective_coordination_number": 5.79, "oxygen_bond_angstrom": 2.71, "share_of_its_oxygens_on_Si": 0.26, "share_of_its_oxygens_on_Hf": 0.47}, "P": {"effective_coordination_number": 3.94, "oxygen_bond_angstrom": 1.54, "share_of_its_oxygens_on_Si": 0.06, "share_of_its_oxygens_on_Hf": 0.62}}, "Si_O_Si_bridges": 46, "oxygens_on_one_Si": 4, "O_O_bonds": 0}, "structure_from_the_learned_potentials": {"cell_angstrom": [10.5, 10.5, 30.0], "elements": "Si O O O O Si O Si O O O O O O O O Si O O O O Si Si O Si Si Si Si O O O O O O O O O Si O O O Si Si O O O Si O Si Si Si Si O O Si O O O O O O O Si Si O O Si Si O Si O O O O O O O Hf O O O O O O Hf Hf Hf Hf Hf Hf Hf O O Hf Hf Hf Hf Hf Hf Hf Hf Hf Hf O O O O O Hf O O O Hf O O Hf O O O O O O O O O O O O O Hf O O Hf O O O O O Hf O O O O O Ba P O Ba O Ba O O O O O P O O O O Ba P O P O O", "tags": "0000011001100101111111111000100010000001101111100111010010010100111111102211121211121211122221211111122122122111212211122212221222112222111221121111111111111111111111", "positions_angstrom": [[9.438, 1.567, 7.36], [3.667, 6.087, 7.519], [10.252, 8.343, 5.739], [7.912, 2.169, 7.513], [0.241, 3.894, 8.641], [0.724, 8.384, 11.91], [5.679, 1.519, 13.704], [0.986, 3.529, 7.268], [6.335, 0.138, 7.274], [6.576, 5.64, 11.6], [4.332, 10.266, 10.588], [3.45, 8.221, 9.043], [4.907, 9.695, 5.382], [1.824, 2.229, 10.548], [9.073, 8.654, 8.239], [0.759, 4.661, 13.684], [0.053, 5.444, 12.519], [6.548, 0.834, 11.389], [0.376, 5.109, 10.948], [4.169, 9.881, 13.222], [2.38, 8.654, 11.75], [6.219, 7.008, 10.79], [7.011, 1.61, 12.729], [0.657, 6.981, 12.722], [9.912, 4.828, 9.681], [6.342, 1.71, 7.63], [2.511, 9.424, 8.453], [1.383, 8.343, 5.943], [10.466, 9.44, 12.906], [2.467, 2.821, 7.39], [5.47, 8.047, 7.323], [5.261, 2.635, 6.813], [7.311, 3.192, 12.445], [9.355, 0.16, 6.579], [1.267, 4.969, 6.594], [10.402, 2.577, 6.504], [9.43, 6.233, 8.979], [3.481, 10.419, 5.794], [10.253, 1.352, 8.754], [1.689, 10.309, 9.536], [5.441, 6.538, 9.449], [2.72, 5.62, 6.273], [4.153, 0.937, 13.787], [8.526, 4.184, 10.3], [5.828, 1.675, 9.121], [5.097, 7.931, 11.633], [2.975, 2.754, 11.631], [7.583, 8.795, 5.994], [6.082, 9.27, 6.459], [5.248, 1.134, 10.492], [3.975, 9.163, 11.748], [9.103, 7.721, 9.56], [2.229, 6.995, 5.509], [10.324, 0.882, 11.312], [9.071, 9.065, 6.65], [2.196, 9.582, 5.224], [0.161, 1.167, 14.172], [1.453, 8.596, 7.549], [3.56, 4.339, 5.606], [7.644, 7.734, 10.362], [3.37, 10.364, 7.435], [10.325, 8.223, 10.548], [4.518, 7.212, 8.332], [3.714, 2.834, 6.293], [8.365, 0.798, 13.113], [8.924, 5.344, 12.625], [9.985, 0.554, 12.876], [7.81, 4.559, 11.738], [2.981, 4.268, 12.008], [0.781, 1.102, 10.016], [4.409, 2.393, 10.968], [3.457, 1.497, 5.363], [0.374, 9.727, 22.749], [3.878, 1.953, 22.958], [2.246, 5.789, 20.882], [2.379, 9.629, 16.299], [5.687, 8.56, 21.168], [7.377, 0.48, 24.338], [5.595, 3.212, 21.163], [7.373, 9.726, 22.751], [2.4, 0.384, 20.439], [5.413, 5.774, 20.583], [2.097, 3.226, 21.087], [5.625, 6.887, 24.769], [7.138, 4.914, 20.76], [3.876, 0.479, 24.337], [9.17, 2.366, 19.138], [7.255, 9.762, 20.544], [2.064, 7.128, 19.392], [2.125, 8.318, 23.234], [9.126, 3.071, 23.254], [9.124, 4.445, 24.723], [2.127, 1.63, 24.773], [9.15, 7.414, 19.066], [5.626, 8.317, 23.234], [0.521, 9.811, 20.605], [2.12, 1.912, 19.168], [5.76, 2.098, 19.413], [7.241, 4.154, 17.051], [3.86, 4.546, 20.586], [3.931, 9.473, 20.584], [7.375, 5.737, 24.348], [3.875, 5.738, 24.348], [3.647, 8.322, 19.027], [9.125, 6.886, 24.769], [5.624, 9.692, 24.701], [7.653, 8.801, 18.881], [2.123, 4.445, 24.722], [5.626, 3.069, 23.254], [7.722, 2.634, 15.606], [9.046, 3.733, 17.713], [0.477, 8.557, 19.018], [0.375, 5.736, 24.347], [3.972, 6.651, 16.392], [3.873, 4.477, 22.768], [0.376, 0.48, 24.337], [7.68, 1.192, 19.995], [7.065, 3.733, 19.148], [0.315, 6.037, 19.21], [0.374, 4.478, 22.767], [5.625, 4.445, 24.722], [7.376, 4.479, 22.768], [2.073, 8.424, 21.102], [0.376, 1.955, 22.958], [9.128, 9.69, 24.702], [2.124, 6.886, 24.767], [0.655, 3.298, 19.03], [3.876, 7.201, 22.952], [0.374, 7.2, 22.95], [9.126, 8.316, 23.234], [8.579, 6.194, 20.504], [9.213, 3.462, 20.97], [2.127, 3.069, 23.254], [9.126, 1.629, 24.776], [7.375, 7.2, 22.951], [7.377, 1.955, 22.959], [7.445, 7.789, 15.663], [5.374, 0.26, 20.038], [0.494, 4.566, 20.601], [5.628, 1.63, 24.776], [2.126, 9.692, 24.702], [3.768, 0.604, 17.888], [9.175, 8.873, 20.998], [3.871, 9.726, 22.749], [5.422, 8.761, 17.004], [8.194, 6.726, 16.395], [3.726, 1.02, 15.392], [3.091, 5.801, 13.807], [3.021, 1.76, 12.984], [10.206, 9.712, 15.936], [9.564, 7.267, 16.914], [3.894, 2.942, 19.232], [7.089, 0.093, 15.855], [0.077, 0.917, 19.55], [2.809, 4.438, 16.291], [3.81, 5.285, 17.054], [7.548, 6.273, 17.785], [6.442, 1.969, 17.472], [1.711, 1.469, 17.046], [8.231, 5.373, 15.648], [0.228, 3.341, 15.679], [2.882, 0.506, 16.636], [3.289, 5.523, 18.562], [7.53, 1.363, 16.482], [8.828, 1.129, 17.324], [5.206, 4.602, 17.141]]}, "structure_after_r2SCAN": {"cell_angstrom": [10.5, 10.5, 30.0], "elements": "Si O O O O Si O Si O O O O O O O O Si O O O O Si Si O Si Si Si Si O O O O O O O O O Si O O O Si Si O O O Si O Si Si Si Si O O Si O O O O O O O Si Si O O Si Si O Si O O O O O O O Hf O O O O O O Hf Hf Hf Hf Hf Hf Hf O O Hf Hf Hf Hf Hf Hf Hf Hf Hf Hf O O O O O Hf O O O Hf O O Hf O O O O O O O O O O O O O Hf O O Hf O O O O O Hf O O O O O Ba P O Ba O Ba O O O O O P O O O O Ba P O P O O", "tags": "0000011001100101111111111000100010000001101111100111010010010100111111102211121211121211122221211111122122122111212211122212221222112222111221121111111111111111111111", "positions_angstrom": [[9.438, 1.567, 7.36], [3.667, 6.087, 7.519], [10.252, 8.343, 5.739], [7.912, 2.169, 7.513], [0.241, 3.894, 8.641], [0.78, 8.3, 11.832], [5.76, 1.425, 13.654], [0.986, 3.529, 7.268], [6.335, 0.138, 7.274], [6.637, 5.606, 11.579], [4.408, 10.18, 10.465], [3.45, 8.221, 9.043], [4.907, 9.695, 5.382], [1.852, 2.183, 10.589], [9.073, 8.654, 8.239], [0.88, 4.622, 13.67], [0.132, 5.387, 12.52], [6.616, 0.781, 11.316], [0.416, 5.095, 10.934], [4.23, 9.831, 13.056], [2.42, 8.588, 11.652], [6.265, 6.958, 10.751], [7.072, 1.552, 12.662], [0.718, 6.938, 12.713], [9.932, 4.834, 9.678], [6.342, 1.71, 7.63], [2.511, 9.424, 8.453], [1.383, 8.343, 5.943], [10.47, 9.335, 12.798], [2.467, 2.821, 7.39], [5.47, 8.047, 7.323], [5.261, 2.635, 6.813], [7.344, 3.153, 12.431], [9.355, 0.16, 6.579], [1.267, 4.969, 6.594], [10.402, 2.577, 6.504], [9.43, 6.233, 8.979], [3.481, 10.419, 5.794], [10.253, 1.352, 8.754], [1.702, 10.302, 9.536], [5.469, 6.511, 9.416], [2.72, 5.62, 6.273], [4.244, 0.827, 13.721], [8.565, 4.156, 10.294], [5.809, 1.721, 9.11], [5.127, 7.853, 11.586], [3.01, 2.684, 11.668], [7.583, 8.795, 5.994], [6.082, 9.27, 6.459], [5.293, 1.065, 10.453], [4.014, 9.087, 11.621], [9.118, 7.714, 9.543], [2.229, 6.995, 5.509], [10.332, 0.84, 11.273], [9.071, 9.065, 6.65], [2.196, 9.582, 5.224], [0.254, 0.961, 14.112], [1.453, 8.596, 7.549], [3.56, 4.339, 5.606], [7.671, 7.722, 10.352], [3.37, 10.364, 7.435], [10.382, 8.162, 10.483], [4.518, 7.212, 8.332], [3.714, 2.834, 6.293], [8.422, 0.756, 13.032], [8.996, 5.288, 12.621], [10.015, 0.454, 12.816], [7.868, 4.521, 11.734], [3.055, 4.216, 11.963], [0.794, 1.091, 10.003], [4.44, 2.25, 11.058], [3.457, 1.497, 5.363], [0.916, 8.798, 22.52], [4.42, 1.024, 22.728], [2.796, 4.86, 20.627], [2.593, 9.045, 15.781], [6.226, 7.661, 20.942], [7.919, -0.449, 24.109], [6.148, 2.272, 20.936], [7.914, 8.797, 22.522], [2.918, -0.526, 20.273], [6.003, 4.797, 20.311], [2.622, 2.311, 20.869], [6.166, 5.958, 24.54], [7.719, 3.907, 20.507], [4.418, -0.45, 24.107], [9.682, 1.509, 18.852], [7.787, 8.886, 20.318], [2.604, 6.242, 19.164], [2.667, 7.389, 23.004], [9.667, 2.142, 23.024], [9.665, 3.516, 24.494], [2.668, 0.701, 24.544], [9.708, 6.576, 18.879], [6.167, 7.388, 23.004], [1.071, 8.925, 20.389], [2.596, 1.012, 19.005], [6.271, 1.15, 19.175], [7.832, 3.518, 16.828], [4.412, 3.631, 20.345], [4.459, 8.557, 20.37], [7.916, 4.808, 24.119], [4.416, 4.808, 24.118], [4.167, 7.463, 18.787], [9.666, 5.957, 24.54], [6.165, 8.762, 24.471], [8.239, 8.007, 18.644], [2.665, 3.516, 24.493], [6.168, 2.14, 23.025], [7.88, 1.907, 15.587], [9.61, 2.962, 17.47], [1.048, 7.693, 18.819], [0.916, 4.807, 24.117], [4.677, 6.005, 16.24], [4.415, 3.548, 22.539], [0.918, -0.449, 24.108], [8.173, 0.321, 19.81], [7.595, 2.75, 18.811], [0.848, 5.177, 19.002], [0.916, 3.549, 22.538], [6.166, 3.516, 24.493], [7.917, 3.55, 22.538], [2.618, 7.494, 20.89], [0.917, 1.026, 22.729], [9.67, 8.761, 24.472], [2.666, 5.957, 24.538], [1.147, 2.442, 18.844], [4.417, 6.272, 22.723], [0.916, 6.271, 22.721], [9.667, 7.387, 23.005], [9.096, 5.257, 20.235], [9.696, 2.574, 20.732], [2.669, 2.14, 23.024], [9.668, 0.7, 24.546], [7.916, 6.271, 22.722], [7.919, 1.026, 22.73], [8.091, 7.143, 15.485], [5.879, -0.712, 19.701], [1.006, 3.692, 20.379], [6.17, 0.701, 24.547], [2.668, 8.763, 24.473], [3.904, -0.297, 17.666], [9.711, 7.931, 20.773], [4.412, 8.796, 22.52], [6.003, 8.162, 16.852], [8.809, 6.041, 16.183], [3.919, 0.636, 15.324], [3.277, 5.732, 13.746], [3.062, 1.745, 13.08], [10.402, 9.037, 15.527], [10.19, 6.509, 16.708], [4.408, 2.031, 19.013], [7.678, -0.667, 15.392], [0.566, 0.051, 19.395], [3.416, 3.891, 15.931], [4.435, 4.603, 16.795], [8.139, 5.574, 17.564], [6.629, 0.612, 17.26], [1.921, 0.751, 16.911], [8.8, 4.697, 15.427], [0.931, 2.933, 15.527], [3.066, -0.163, 16.384], [3.849, 4.708, 18.29], [7.83, 0.525, 16.276], [9.123, 0.355, 17.145], [5.782, 3.842, 16.912]]}, "run_times": ["melt and quench of 2 cells with the learned potential PET-MAD, 64 runs (166 atoms): 2,567 to 7,205 s each on 4 vCPUs (AMD EPYC, Intel Xeon).", "r²SCAN relaxation, 128 runs (166 atoms): 124 to 1,775 s each on 16 vCPUs (AMD EPYC, Intel Xeon).", "HSE06 single point, 4 runs (166 atoms): 391 to 830 s each on 16 vCPUs (AMD EPYC)."]}